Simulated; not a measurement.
{"formula": "Ta4Nb4V", "space_group": "I4/mmm", "property": "magnetic moments under pressure", "method": {"name": "r²SCAN, from cells of slightly less and more volume with the shape and atoms relaxed, at 0 K", "program": "dft", "known_error": "In our tests of r²SCAN on three strongly magnetic metals, the net moment's fall with pressure was within 12% of the measured one in two of them, but three times too small in YFe₂, and in 29 crystals whose d ln m/d ln V was 1 or more, another meta-GGA found no magnetic order in half, and typically differed by a factor of two in the rest."}, "notes": ["The values leave out spin–orbit coupling.", "The remaining notes are on the crystal's structure and ground state.", "r²SCAN can give a metal moments that are too large, or that the real one lacks, and can choose the wrong order."], "values": {"log_moment_slope_with_log_volume": 3.41, "hydrostatic_bulk_modulus_GPa": 179}, "structure": {"cell": {"a": 9.828, "c": 3.292}, "sites": [["Ta", "8h", 0.3369, 0.3369, 0], ["Nb", "8i", 0.3313, 0, 0], ["V", "2a", 0, 0, 0]], "relaxed_in": "r²SCAN", "starting_structure": "a calculated one from the Alexandria database"}, "ground_state": {"method": "r²SCAN", "program": "dft", "energy_above_hull_meV_per_atom": 28, "magnetic_order": "antiferromagnetic"}, "notes_on_the_results": {"notes": ["With 2% less and more volume (steps of 0.02 in ln V), and the shape and atoms relaxed, in the same magnetic order, the pressure changes by +3.70 and −3.45 GPa, which is a bulk modulus of 179 GPa. Each 1% of volume changes a by 0.31% and c by 0.38%.", "The integral of the spin density's size, which is 0.31 μB per atom, changes by −7.10% when squeezed and by +6.54% when stretched, so d ln m/d ln V is 3.41."]}, "run_times": {"this_property": ["r²SCAN relaxation in a fixed cell, 9 runs (18 atoms, 288 k-points, spin-polarised): from 37 s (2 steps) to 2.3 min (3 steps) on 16 vCPUs, summing to 13 min."]}}